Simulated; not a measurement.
{"film": "amorphous In–Ga–Zn oxide (In:Ga:Zn = 10:1:1)", "defect": "one added H", "series": "Added H atoms in amorphous In–Ga–Zn oxide (In:Ga:Zn = 10:1:1), from site to site", "method": "Plane-wave PAW DFT in our DFT code, at the one k-point (¼, ¼, ¼) and at the film's own fixed lattice. r²SCAN found the structures, with the middle of a smooth cutoff at 330 eV in the searches and then at 540 eV. HSE06, DD-PBE0 and HISS are single points at those structures, at 510 eV. DD-PBE0 has 1/ε∞ = 0.25 of exact exchange, by the film's calculated ε∞, and HISS is a double range-separated hybrid. An even number of electrons was relaxed without spin, and then tested for a lower magnetic state in r²SCAN, but in the hybrids only at saddles with a narrow gap. \"HSE06, relaxed\" is no single point, but has each structure converged again in HSE06. At each charge DFT relaxed starting structures about the site, and for a full shell that stayed there a learned potential proposed more. The lowest form at the site was taken, which needn't be the lowest in the cell. Where hops were searched, it then settled, step by step, into any lower minimum that it reaches with its electrons kept, either over less than 0.2 eV or, if that minimum is no hop away, by a way no higher than its lowest hop. Values are for the settled form unless they say otherwise. H was searched throughout one sphere, of radius 3.5 Å about an O, so its forms lie at different places. At +1 it's a hydroxyl. At −1 it was searched as H⁻ on metal, and separately as a hydroxyl beside two electrons that metals trap within 4.2 Å of the H, and a level takes the lower of those in each method unless it says otherwise. That second search mostly began by drawing two metals together as the O between them made way. It had no learned potential, hops or settling, so how fast its form arises is unknown, and charge 0 wasn't started from it. A hop moves an O or H by over 1.5 Å to another site, or changes what an H is bonded to. It keeps any trapped electrons at every minimum and saddle on its way, and in r²SCAN has a barrier back of at least 0.15 eV. Its barrier is r²SCAN's highest saddle over the start, with no zero-point energy or correction for images. Where it has several, those within 0.1 eV of that one were tested too, and some lower ones, as where its prefactor is large. Its rate adds the waiting time over any of them that lengthens the wait by a quarter or more in some method. An untested one may still be the slowest. A rate is along that one way, and counts no time in any minimum but the start. A hop's end may fall further. A single hop may be undone, so these aren't the activation energies of diffusion. Climbing-image nudged elastic bands (NEBs) ran towards the likeliest neighbouring minima. A saddle was sought at each hump, and any that converged was relaxed down both sides, until saddles, or NEBs with no hump, joined the two ends, or a few rounds had run. The lowest hops found are given, with each sort of end in turn. Rates are from harmonic transition-state theory with quantum modes and no thermal expansion, times Skodje and Truhlar's tunnelling factor for a parabolic barrier. A prefactor is one saddle's rate divided by exp(−barrier/kT), so it includes the zero-point energy, which the barrier leaves out. Every method's rate has r²SCAN's prefactor, in which any other mode within 15 cm⁻¹ of zero counts as 15. The modes are the whole cell's, at the lower cutoff. Structures and charges are r²SCAN's. In, Ga and Zn count as bonded to O within 2.65, 2.35 and 2.5 Å, and to H within 2.45, 2.2 and 2.25. A bond to O is broken or made if it passes that by 0.15 Å on both sides. Coordinates are in Å from the O, the vacant site, the H or the middle of two H.", "film's_making": "The film is modelled by 7 cubic, periodic and stoichiometric cells of 177 atoms, with no surface and no hydrogen of their own. A learned potential cooled each from a melt, at 30 K/ps from 1,900 to 700 K, at no pressure. Most compositions were cooled more slowly, but those like this one then tend to crystallise. 1 more of this film's cells was dropped for beginning to crystallise. r²SCAN relaxed the cells to zero pressure, though a cube keeps a shear stress of about 1 GPa, and aged them: it put a vacancy (neutral, and +2) or a proton at each O, or a hydride beside each metal atom, relaxed, undid that and relaxed again, and kept any form that was over 0.04 eV lower with no O–O or metal–metal bond. A wider search can still find lower ones. A sputtered or ALD film isn't made so, and its structure may differ.", "known_errors": "At 34 sites r²SCAN's search was repeated with twice the effort and another seed. Of their 50 lowest barriers, 37 stayed within 0.05 eV. The rest moved by a median of 24%, and three several-fold, mostly as the defect began in another form. At the full cutoff and with opposite finite differences, 12 hops' r²SCAN prefactors moved by 0.08 of a decade (root mean square; 20%), but the harmonic approximation itself wasn't tested. Converged again in cells eight times as large, in r²SCAN at the lower cutoff, 61 barriers moved by 0.10 eV (root mean square; 12% of their mean), and most where the defect rearranges the film widely. Nine more had saddles whose filled level lay over r²SCAN's conduction edge or within 0.3 eV of it, and at least four of those ionised. Even with their electrons kept at the defect, the nine fell by 25% on average (17% in HSE06 at those structures), and two by over 75%. At the same structures, 31 r²SCAN barriers differed in VASP by 0.05 eV (root mean square; 6%). Against the RPA at the same structures, 36 barriers of defects with H were on average 12% lower in r²SCAN, and 7 to 8% in HSE06 and DD-PBE0, while HISS's scattered by 12%. For 24 of bare vacancies, the root mean square difference was 5% in HSE06 and DD-PBE0, 10% in r²SCAN and 14% in HISS. ", "lab_check": "We found no measurement of single hops in a film, or of H⁻'s, so only H⁺'s long-range diffusion was tested. For H⁺ in crystalline In₂O₃, HSE06's diffusivity at 450 °C was 6 times the measured one, within our bar of 30 times, but its activation energy was 44% (0.21 eV) too high, which misses our bar of 25%. In amorphous InGaZnO₄, HSE06's diffusivity (a geometric mean of eight cells) was off from four measured ones by a factor of 12 (from the logarithms' root mean square), within the bar of 30, being about 12 times too low at 100 °C and 19 times too high at 400. Its activation energy was 54% (0.44 eV) over the slope through those four, which misses the bar of 25%, and the other methods' were 46 to 68% over. The search was widened after the first comparison, in which HSE06 had a factor of 14 and 61%. The four are from one study, by way of a later paper's figure, of films rich in H whose ratio we took to be 1:1:1, and don't lie on one line: deuterium's slope up to 200 °C is 0.89 eV, and H's from 300 °C is 1.29. In crystalline ZnO, where we set no bar as measured slopes disagree, HSE06's diffusivity at 300 °C was about 85 times two measured ones, which traps may lower. Models of films' anneals and transistors' drift that were built on like calculations have missed their tests against measurements.", "cell": {"atoms": "In60 Ga6 Zn6 O105", "side_Å": 13.34, "film's_density_g/cm³": 6.57}, "site": "cell 1, site 130, an O that was chosen at random, apart from its cell's others", "charges": [{"charge": "+1", "start": {"hydrogen_is": "a hydroxyl", "hydrogen": [{"nearest_O_Å": 0.982, "next_O_Å": 2.13, "between_those_O_Å": 3.06, "nearest_O's_metals": "Zn at 2.12 Å (4 O), In at 2.19 Å (5 O), In at 2.20 Å (6 O)", "Bader_charge_e": 0.61}]}, "search": "18 relaxations at neighbouring places, 26 NEBs and 28 saddles", "hops": [{"hop": "the proton moves to another O", "saddles_on_the_way": 1, "H_moves_Å": [1.13], "film's_change": {"furthest_move": "In by 0.16 Å"}, "saddle": {"its_unstable_mode_moves_most": "H", "hydrogen": [{"nearest_O_Å": 1.229, "next_O_Å": 1.31, "between_those_O_Å": 2.53, "nearest_O's_metals": "Ga at 1.89 Å (4 O), In at 2.22 Å (6 O), In at 2.33 Å (6 O)", "Bader_charge_e": 0.62}], "atoms_within_3.5_Å_of_the_moving_H_xyz": "H 0.00 0.00 0.00; O 0.66 0.93 -0.47; O -0.65 -1.08 0.35; In -0.45 -2.13 -1.52; Ga 1.29 2.26 0.71; O -1.17 -0.15 -2.46; O -2.01 1.54 1.14; In -2.59 -0.51 1.13; In 2.38 0.14 -1.62; O 0.89 1.55 2.37; In -0.34 1.85 -2.37; O 1.70 -1.93 -1.60; Zn -0.06 -2.84 1.32; In 1.31 -0.55 2.92; O -0.77 -0.48 3.19; O 1.79 -2.34 1.75", "imaginary_wavenumber_cm⁻¹": 1198}, "end": {"hydrogen_is": "a hydroxyl", "hydrogen": [{"nearest_O_Å": 0.986, "next_O_Å": 2.1, "between_those_O_Å": 3.06, "nearest_O's_metals": "Ga at 1.91 Å (4 O), In at 2.26 Å (6 O), In at 2.34 Å (6 O)", "Bader_charge_e": 0.63}]}, "end_over_the_start_eV": {"r²SCAN": 0.19, "HSE06": 0.19, "DD-PBE0": 0.19, "HISS": 0.18, "HSE06, relaxed": 0.19}, "barrier_eV": {"r²SCAN": 0.47, "HSE06": 0.53, "DD-PBE0": 0.53, "HISS": 0.65, "HSE06, relaxed": 0.53}, "barrier's_range_across_methods": {"eV": 0.19, "percent_of_their_mean": 34}, "zero-point_change_eV": -0.15, "rates": {"100 °C": {"prefactor_THz": 1200.0, "log10_of_the_rate_per_second": {"r²SCAN": 8.8, "HSE06": 7.9, "DD-PBE0": 7.9, "HISS": 6.3, "HSE06, relaxed": 7.9}, "range_in_decades": 2.5, "H's_rate_over_D's": 5.7}, "250 °C": {"prefactor_THz": 240.0, "log10_of_the_rate_per_second": {"r²SCAN": 9.9, "HSE06": 9.3, "DD-PBE0": 9.2, "HISS": 8.1, "HSE06, relaxed": 9.3}, "range_in_decades": 1.8, "H's_rate_over_D's": 3.4}, "400 °C": {"prefactor_THz": 110.0, "log10_of_the_rate_per_second": {"r²SCAN": 10.6, "HSE06": 10.1, "DD-PBE0": 10.1, "HISS": 9.2, "HSE06, relaxed": 10.1}, "range_in_decades": 1.4, "H's_rate_over_D's": 2.6}}}, {"hop": "the proton moves to another O", "saddles_on_the_way": 1, "H_moves_Å": [1.85], "film's_change": {"furthest_move": "O by 0.35 Å"}, "saddle": {"its_unstable_mode_moves_most": "H", "hydrogen": [{"nearest_O_Å": 1.179, "next_O_Å": 1.35, "between_those_O_Å": 2.48, "nearest_O's_metals": "In at 2.14 Å (6 O), In at 2.14 Å (6 O), Zn at 2.18 Å (4 O)", "Bader_charge_e": 0.6}], "atoms_within_3.5_Å_of_the_moving_H_xyz": "H 0.00 0.00 0.00; O 0.07 -0.75 0.91; O -0.12 0.39 -1.28; In 0.72 -1.94 -0.74; In -1.61 0.00 1.99; O 1.90 1.74 0.20; O -2.70 -0.25 0.09; Zn -1.95 0.26 -2.01; In 0.79 2.42 -1.49; O -0.99 2.04 1.96; O 2.79 -1.47 -0.81; Zn 0.91 -2.35 2.12", "imaginary_wavenumber_cm⁻¹": 1089}, "end": {"hydrogen_is": "a hydroxyl", "hydrogen": [{"nearest_O_Å": 0.972, "next_O_Å": 2.23, "between_those_O_Å": 2.98, "nearest_O's_metals": "Zn at 2.01 Å (5 O), In at 2.30 Å (6 O), In at 2.64 Å (6 O)", "Bader_charge_e": 0.58}]}, "end_over_the_start_eV": {"r²SCAN": 0.12, "HSE06": 0.12, "DD-PBE0": 0.12, "HISS": 0.11, "HSE06, relaxed": 0.13}, "barrier_eV": {"r²SCAN": 0.89, "HSE06": 0.95, "DD-PBE0": 0.96, "HISS": 1.07, "HSE06, relaxed": 0.95}, "barrier's_range_across_methods": {"eV": 0.18, "percent_of_their_mean": 19}, "zero-point_change_eV": -0.16, "rates": {"100 °C": {"prefactor_THz": 7800.0, "log10_of_the_rate_per_second": {"r²SCAN": 3.9, "HSE06": 3.0, "DD-PBE0": 3.0, "HISS": 1.4, "HSE06, relaxed": 3.0}, "range_in_decades": 2.5, "H's_rate_over_D's": 5.9}, "250 °C": {"prefactor_THz": 1600.0, "log10_of_the_rate_per_second": {"r²SCAN": 6.6, "HSE06": 6.0, "DD-PBE0": 6.0, "HISS": 4.9, "HSE06, relaxed": 6.0}, "range_in_decades": 1.8, "H's_rate_over_D's": 3.3}, "400 °C": {"prefactor_THz": 730.0, "log10_of_the_rate_per_second": {"r²SCAN": 8.2, "HSE06": 7.7, "DD-PBE0": 7.7, "HISS": 6.8, "HSE06, relaxed": 7.7}, "range_in_decades": 1.4, "H's_rate_over_D's": 2.5}}}, {"hop": "the proton moves to another O", "saddles_on_the_way": 3, "at_the_highest": "H turns on its O", "H_moves_Å": [4.06], "film's_change": {"furthest_move": "O by 0.58 Å", "move_over_0.5_Å": "1 O"}, "saddle": {"its_unstable_mode_moves_most": "H", "hydrogen": [{"nearest_O_Å": 0.98, "next_O_Å": 2.09, "between_those_O_Å": 2.86, "nearest_O's_metals": "In at 2.30 Å (6 O), In at 2.31 Å (5 O), In at 2.32 Å (6 O)", "Bader_charge_e": 0.59}], "atoms_within_3.5_Å_of_the_moving_H_xyz": "H 0.00 0.00 0.00; O 0.96 -0.17 -0.11; O -1.16 1.74 0.11; O -1.34 -1.55 -0.82; In 0.82 2.09 -0.49; In 0.26 -2.34 0.30; In -0.85 -0.34 -2.59; O 0.39 -1.91 2.30; O -0.27 1.77 -2.48; In 3.14 -0.35 -0.87; Ga -2.39 1.78 1.54; O -3.02 -0.12 1.55; O 0.97 -1.17 -3.04; O 2.70 1.69 -1.36; In -3.34 -0.94 -0.38", "imaginary_wavenumber_cm⁻¹": 117}, "end": {"hydrogen_is": "a hydroxyl", "hydrogen": [{"nearest_O_Å": 0.988, "next_O_Å": 1.81, "between_those_O_Å": 2.69, "nearest_O's_metals": "In at 2.17 Å (6 O), In at 2.21 Å (6 O), In at 2.56 Å (5 O)", "Bader_charge_e": 0.59}]}, "end_over_the_start_eV": {"r²SCAN": 0.52, "HSE06": 0.41, "DD-PBE0": 0.41, "HISS": 0.3, "HSE06, relaxed": 0.4}, "barrier_eV": {"r²SCAN": 1.01, "HSE06": 0.97, "DD-PBE0": 0.97, "HISS": 0.93, "HSE06, relaxed": 0.87}, "barrier's_range_across_methods": {"eV": 0.14, "percent_of_their_mean": 15}, "zero-point_change_eV": -0.03, "other_saddles_that_slow_it": [{"over_r²SCAN's_highest_eV": {"r²SCAN": -0.04, "HSE06": -0.1, "DD-PBE0": -0.09, "HISS": -0.11}, "imaginary_wavenumber_cm⁻¹": 224, "zero-point_change_eV": -0.01, "prefactor_THz": {"100 °C": 11.0, "250 °C": 12.0, "400 °C": 12.0}}], "rates": {"100 °C": {"prefactor_THz": 24.0, "log10_of_the_rate_per_second": {"r²SCAN": -0.5, "HSE06": 0.2, "DD-PBE0": 0.2, "HISS": 0.8, "HSE06, relaxed": 1.5}, "range_in_decades": 2.0, "H's_rate_over_D's": 1.2}, "250 °C": {"prefactor_THz": 23.0, "log10_of_the_rate_per_second": {"r²SCAN": 3.4, "HSE06": 3.9, "DD-PBE0": 3.9, "HISS": 4.4, "HSE06, relaxed": 4.9}, "range_in_decades": 1.5, "H's_rate_over_D's": 1.2}, "400 °C": {"prefactor_THz": 23.0, "log10_of_the_rate_per_second": {"r²SCAN": 5.5, "HSE06": 5.9, "DD-PBE0": 5.9, "HISS": 6.3, "HSE06, relaxed": 6.7}, "range_in_decades": 1.2, "H's_rate_over_D's": 1.2}}, "notes": ["Its rates, and H's over D's (in r²SCAN), count the other saddle given too, while the barrier and the prefactor beside them are those of r²SCAN's highest alone. A height over it is from single points at both saddles, as the search left them, with spin tested only at a narrow gap. Relaxed HSE06 takes HSE06's."]}]}, {"charge": "−1", "start": {"hydrogen_is": "H on metal", "hydrogen": [{"nearest_O_Å": 2.611, "its_metals": "In at 1.78 Å (5 O), In at 1.98 Å (5 O)", "Bader_charge_e": -0.43}]}, "search": "22 relaxations at neighbouring places, 11 NEBs and 18 saddles", "ionising": "It can give electrons to the conduction band, as it becomes a hydroxyl. In r²SCAN the lowest such way found has its top 0.92 eV over the start. That is only an upper bound, and has no rate, since the band lies well over its true edge at this k-point.", "hops": [{"hop": "H moves among the metals", "saddles_on_the_way": 1, "H_moves_Å": [2.96], "film's_change": {"furthest_move": "O by 0.93 Å", "move_over_0.5_Å": "2 O and 1 Zn", "bonds_made": "1 In–O"}, "saddle": {"its_unstable_mode_moves_most": "H", "hydrogen": [{"nearest_O_Å": 2.394, "its_metals": "In at 1.99 Å (5 O), In at 2.22 Å (5 O)", "Bader_charge_e": -0.44}], "atoms_within_3.5_Å_of_the_moving_H_xyz": "H 0.00 0.00 0.00; In 0.72 1.35 1.27; In -1.31 -1.67 0.65; O 0.47 -0.67 2.25; O -2.45 -0.06 -0.40; O 1.23 -1.76 -1.42; O -1.15 2.38 -0.38; O 2.63 0.21 0.50; In 1.73 -1.85 1.03; In 2.38 0.13 -1.57; In -1.28 1.35 -2.21; O 0.69 0.70 -2.71; O -1.21 1.54 2.33; In -2.84 1.58 0.84; In -0.05 -1.53 -3.08; O 0.14 -3.28 1.05", "imaginary_wavenumber_cm⁻¹": 234}, "end": {"hydrogen_is": "H on metal", "hydrogen": [{"nearest_O_Å": 2.178, "its_metals": "In at 1.76 Å (4 O), In at 2.42 Å (6 O)", "Bader_charge_e": -0.38}]}, "end_over_the_start_eV": {"r²SCAN": 0.49, "HSE06": 0.39, "DD-PBE0": 0.39, "HISS": 0.36}, "barrier_eV": {"r²SCAN": 0.75, "HSE06": 0.75, "DD-PBE0": 0.75, "HISS": 0.85, "HSE06, relaxed": 0.75}, "barrier's_range_across_methods": {"eV": 0.1, "percent_of_their_mean": 12}, "zero-point_change_eV": -0.07, "rates": {"100 °C": {"prefactor_THz": 66.0, "log10_of_the_rate_per_second": {"r²SCAN": 3.6, "HSE06": 3.7, "DD-PBE0": 3.7, "HISS": 2.4, "HSE06, relaxed": 3.7}, "range_in_decades": 1.3, "H's_rate_over_D's": 1.6}, "250 °C": {"prefactor_THz": 44.0, "log10_of_the_rate_per_second": {"r²SCAN": 6.4, "HSE06": 6.4, "DD-PBE0": 6.4, "HISS": 5.5, "HSE06, relaxed": 6.4}, "range_in_decades": 0.9, "H's_rate_over_D's": 1.4}, "400 °C": {"prefactor_THz": 37.0, "log10_of_the_rate_per_second": {"r²SCAN": 7.9, "HSE06": 8.0, "DD-PBE0": 7.9, "HISS": 7.2, "HSE06, relaxed": 7.9}, "range_in_decades": 0.7, "H's_rate_over_D's": 1.3}}, "notes": ["At the end, relaxing in HSE06 led to another structure, with a move of 1.2 Å, so that has no value."]}, {"hop": "H moves among the metals", "saddles_on_the_way": 1, "H_moves_Å": [3.22], "film's_change": {"furthest_move": "O by 0.92 Å", "move_over_0.5_Å": "2 O and 1 Zn", "bonds_made": "1 In–O"}, "saddle": {"its_unstable_mode_moves_most": "H", "hydrogen": [{"nearest_O_Å": 2.292, "its_metals": "Zn at 1.83 Å (4 O), In at 2.18 Å (5 O)", "Bader_charge_e": -0.41}], "atoms_within_3.5_Å_of_the_moving_H_xyz": "H 0.00 0.00 0.00; Zn 1.29 -0.84 0.98; In -0.52 -1.79 -1.13; O -0.38 -2.06 0.94; O 0.15 -0.03 -2.31; O 0.86 1.09 2.02; In -0.04 2.14 -1.94; In -2.33 -0.56 1.61; O 2.53 -1.27 -0.62; O 0.79 2.98 0.00; O -2.26 1.59 1.56; In -0.55 2.68 1.67; O -2.05 2.26 -1.35; In 2.25 -0.12 -2.46", "imaginary_wavenumber_cm⁻¹": 222}, "end": {"hydrogen_is": "H on metal", "hydrogen": [{"nearest_O_Å": 2.377, "its_metals": "Zn at 1.65 Å (3 O), In at 2.09 Å (5 O)", "Bader_charge_e": -0.44}]}, "end_over_the_start_eV": {"r²SCAN": 1.1, "HSE06": 1.05, "DD-PBE0": 1.05, "HISS": 1.06, "HSE06, relaxed": 1.03}, "barrier_eV": {"r²SCAN": 1.4, "HSE06": 1.44, "DD-PBE0": 1.44, "HISS": 1.61, "HSE06, relaxed": 1.43}, "barrier's_range_across_methods": {"eV": 0.21, "percent_of_their_mean": 14}, "zero-point_change_eV": -0.07, "rates": {"100 °C": {"prefactor_THz": 160.0, "log10_of_the_rate_per_second": {"HSE06": -5.2, "DD-PBE0": -5.3, "HISS": -7.5, "HSE06, relaxed": -5.1}, "range_in_decades": 2.4, "H's_rate_over_D's": 1.7}, "250 °C": {"prefactor_THz": 110.0, "log10_of_the_rate_per_second": {"HSE06": 0.2, "DD-PBE0": 0.1, "HISS": -1.4, "HSE06, relaxed": 0.3}, "range_in_decades": 1.7, "H's_rate_over_D's": 1.5}, "400 °C": {"prefactor_THz": 89.0, "log10_of_the_rate_per_second": {"HSE06": 3.2, "DD-PBE0": 3.1, "HISS": 1.9, "HSE06, relaxed": 3.3}, "range_in_decades": 1.3, "H's_rate_over_D's": 1.3}}, "notes": ["At the saddle, in r²SCAN, the highest filled level lies over the conduction edge or within 0.3 eV of it, so in a larger cell the band may take its electrons.", "At the end, in r²SCAN, the highest filled level lies over the conduction edge or within 0.3 eV of it, so in a larger cell the band may take its electrons."]}]}], "note_on_the_runs": "A run of rough relaxations has up to four, with the time of all and the steps of the longest.", "run_times": ["rough r²SCAN relaxations of a search, in our DFT code, 11 runs (178 atoms): 143 to 725 s each on 8 vCPUs (AMD EPYC, Intel Xeon).", "rough r²SCAN bands, with their saddles and descents, in our DFT code, 37 runs (178 atoms): 398 to 3,016 s each on 8 vCPUs (AMD EPYC, Intel Xeon).", "r²SCAN saddle search and single point, in our DFT code, 6 runs (178 atoms): 329 to 1,148 s each on 8 vCPUs (AMD EPYC, Intel Xeon).", "single points in HSE06, DD-PBE0, HISS, with the search for lower states, in our DFT code, 10 runs (178 atoms): 40 to 102 s each on one H200.", "HSE06 saddle search and single point, in our DFT code, 5 runs (178 atoms): 35 to 65 s each on one H200.", "r²SCAN relaxation and single point, in our DFT code, 5 runs (178 atoms): 266 to 384 s each on 8 vCPUs (AMD EPYC).", "HSE06 relaxation and single point, in our DFT code, 5 runs (178 atoms): 21 to 36 s each on one H200.", "the whole cell's rough r²SCAN force constants, by finite differences, in our DFT code, 7 runs (178 atoms): 194 to 245 s each on one H200.", "the whole cell's rough r²SCAN force constants, by finite differences, in our DFT code (178 atoms): 218 s on one H100.", "single points in r²SCAN, HSE06, DD-PBE0, HISS, with the search for lower states, in our DFT code, 2 runs (178 atoms): 43 to 64 s each on one H100."]}